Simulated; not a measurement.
{"formula": "La6Cu2C", "space_group": "P2_1/c", "property": "orbital make-up of the electronic states", "method": {"name": "r²SCAN, with Löwdin's projections of the states", "program": "our DFT code", "known_error": "In our tests on 61 crystals, our DFT code and VASP agreed within 0.05 eV on a centre and 1 point on a share nine times in ten, but another choice of orbitals often changes a share by 10 to 60% of itself, and typically moves a centre by 0.1 eV, or by 0.3 for an early metal's d and 0.7 for a metal's p."}, "notes": ["Our DFT code projects the states on free atoms' orbitals, made orthogonal by Löwdin's method, and our own script averages over energy, so counts and shares are approximate.", "A shell's centre is the mean energy of the middle 80% of its filled states, over all its element's atoms, and its marks are the means around their 10% and 90% points. Its count includes its share of the bonds, so a formally empty shell has one too.", "Energies are from the Fermi level, and states are counted down to −12 eV, or −17 for La 5d and C 2p. A shell may have gaps between its marks, so its centre is a mean and needn't be a level. Weight in a distant band can pull a mark far out, and the centre too.", "Densities of states are of both spins, and are converged to about 5%, except beside narrow peaks and in dips. Those at the Fermi level are averaged over about 0.1 eV, so beside a steep edge they take in its tail.", "The rest of the states lies in shells that aren't named, such as most elements' outer s, or in no orbital, as between the atoms. Most metals' empty p shells aren't projected on, so their neighbours' counts and shares take in part of that weight.", "The d shell of La is wide enough to take in part of the neighbours' states, so its weight in the filled states and at the Fermi level can be too high.", "The f shell of La is empty in the free atom, so its count is mixed in from other states, and its weight in the filled states and at the Fermi level depends much on the projection."], "values": {"filled_shells": {"La 5d": {"electrons_per_atom": 2.2, "centre_eV": -1.36, "lower_mark_eV": -4.0, "upper_mark_eV": -0.2}, "La 4f": {"electrons_per_atom": 0.1, "centre_eV": -1.3, "lower_mark_eV": -3.7, "upper_mark_eV": -0.2}, "Cu 3d": {"electrons_per_atom": 9.6, "centre_eV": -3.19, "lower_mark_eV": -3.3, "upper_mark_eV": -3.1}, "C 2p": {"electrons_per_atom": 3.0, "centre_eV": -2.02, "lower_mark_eV": -2.6, "upper_mark_eV": -0.8}}, "states_at_the_fermi_level_per_eV_per_atom": 0.86, "mean_states_per_eV_per_atom_in_ranges_from_the_fermi_level": {"−1.5 to 0 eV": 0.88, "−0.3 to 0 eV": 1.06, "0 to 0.3 eV": 0.89, "0 to 1.5 eV": 1.23}, "shares_at_the_fermi_level_percent": {"La 5d": 72, "La 4f": 7, "C 2p": 3, "Cu 3d": 2, "the rest": 17}, "states_at_the_fermi_level_per_eV_per_atom_of_its_element": {"La 5d": 0.93, "La 4f": 0.085, "Cu 3d": 0.076, "C 2p": 0.21}}, "structure": {"cell": {"a": 6.831, "b": 7.332, "c": 12.463, "beta": 123.82}, "sites": [["La", "4e", 0.1177, 0.1987, 0.4417], ["La", "4e", 0.2437, 0.6838, 0.4374], ["La", "4e", 0.3647, 0.03, 0.2388], ["Cu", "4e", 0.2022, 0.0903, 0.7512], ["C", "2a", 0, 0, 0]], "relaxed_in": "r²SCAN", "starting_structure": "a calculated one from the Alexandria database"}, "ground_state": {"method": "r²SCAN", "program": "our DFT code", "energy_above_hull_meV_per_atom": 26, "magnetic_order": "none"}, "notes_on_the_results": {"notes": ["Within 1.5 eV of the Fermi level the density of states, per eV and atom and averaged over about 0.1 eV, is highest (1.52) at +1.15 eV. Within 1.5 eV of the Fermi level it is lowest (0.13) at the lower end of that range."]}, "run_times": {"this_property": ["Our DFT code, r²SCAN single point with density of states (18 atoms, 100 k-points, 630-point k-mesh for the density of states): 2.2 min on 16 vCPUs (AMD EPYC)."]}}